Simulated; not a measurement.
{"material": "amorphous SiO₂/largely crystalline HfO₂ with an oxide layer of 75% Sm and 25% Ti", "family": "dipole layers between amorphous silica and largely crystalline hafnia", "design": {"dopant": "Ti", "codopant": "Sm", "share": 75}, "added_cations_1e14_per_cm2": {"Sm": 5.44, "Ti": 1.81}, "method": "Learned potentials made this structure. NEP89 quenched the two films, and PET-MAD relaxed them, and then, with every mass set to 25 u, melted the middle of the stack at 5000 K, held it at 3200 K for 4.5 ps, cooled it to 1400 K in 9 ps and then to 100 K, and relaxed it. r²SCAN in our DFT code at 500 eV (PAW, Γ point, dipole correction) then relaxed it for up to 12 steps, towards 0.12 eV/Å. Atoms tagged 0 stayed where the potentials put them, and those tagged 2 moved as one body. The undoped stacks' and crystalline oxides' values were calculated beforehand in our DFT code, with the same PAW files. A threshold shift is the vacuum step of a blank, which is the same stack with a layer of HfO₂, less this stack's. The learned potential is poor for open 4f shells, so it melted Y in place of Sm, and only the DFT relaxation tells the two apart. There Sm is trivalent, with its 4f electrons held in the core, so their levels are left out of the gap.", "check_against_measurements": "This method missed its check: for six elements, differences between mean shifts were 0.32 V off, where 0.25 was allowed and predicting no change gives 0.44. That supports a large change's direction, and not its size. The other quantities are unchecked. No measured shift was compared for Sm. Measured with Ti alone, in other stacks: about +0.25 V for 1 nm of its oxide (Maeng et al., Applied Physics Letters 96, 082905, 2010).", "limits": "There is no silicon channel, gate metal or fixed charge, and the layer was put at the interface by hand. The potentials have no explicit long-range electrostatics. PET-MAD's energies favour large dipoles more than r²SCAN's do, so it probably exaggerates differences between layers. The slab's free faces can set its gap. The melt's height is fixed by an assumed volume for each oxide, which the added thickness mostly repeats.", "note": "This is one small glass. Its step scatters from glass to glass by 0.6 to 1.2 V, depending on the layer, so only the mean of many is a prediction. A state's shares are as our DFT code divides it among the atoms, and another division would give other shares.", "caution": "Some of these results are doubtful; see the notes after them.", "zero_of_the_shifts": "The blank only adds HfO₂ to HfO₂, which should shift nothing, yet its vacuum step lies 0.26 ± 0.05 V from that of the stack with no layer, for an unknown cause. So the zero of these shifts is unsure by about that much, and those from the blank were mostly more negative than the measured ones.", "threshold_shift_of_all_cells_V": {"mean": -0.375, "standard_error": 0.073, "cells": 128, "mean_from_the_stack_with_no_layer": -0.11}, "r2SCAN": {"vacuum_step_hafnia_less_silica_eV": -1.358, "slab_gap_eV": 3.953, "highest_filled_state_shares": {"Si": 0.0, "O": 0.95, "Hf": 0.03, "Sm": 0.02, "Ti": 0.0}, "lowest_empty_state_shares": {"Si": 0.0, "O": 0.22, "Hf": 0.07, "Sm": 0.01, "Ti": 0.7}, "threshold_shift_V": -1.044, "largest_force_left_eV_per_angstrom": 0.097, "dopants": {"Sm": {"effective_coordination_number": 5.62, "oxygen_bond_angstrom": 2.32, "share_of_its_oxygens_on_Si": 0.43, "share_of_its_oxygens_on_Hf": 0.64}, "Ti": {"effective_coordination_number": 4.03, "oxygen_bond_angstrom": 1.826, "share_of_its_oxygens_on_Si": 0.38, "share_of_its_oxygens_on_Hf": 0.5}}, "Si_O_Si_bridges": 40, "oxygens_on_one_Si": 17, "O_O_bonds": 0}, "structure_from_the_learned_potentials": {"cell_angstrom": [10.5, 10.5, 29.0], "elements": "Si O O O O O Si Si Si O O Si O O O O Si O Si O O Si Si O O O Si O O Si O O Si Si O Si O Si O O Si Si Si O O O O O Si O O O O O O O O O Si O O O Si O Si O Si O O O Si O Hf Hf Hf O O O O O O O O O O O O Hf Hf Hf O O Hf Hf Hf O Hf Hf O Hf Hf O O O O O Hf O O O Hf Hf O Hf O O O Hf O Hf O O O O O O O O Hf O O O O O O Hf Hf Hf O Hf O O O O O Sm O O O Ti Ti O O O O O Sm Sm O Sm Sm O O Sm O", "tags": "111000101110100101011000000101000111100011001001010100101011011010010101222211222112211111121122212121211122111121112212211112222212212122211122111111111111111111111", "positions_angstrom": [[9.864, 6.3, 10.896], [8.995, 5.518, 9.748], [4.391, 1.018, 10.132], [1.648, 9.165, 5.48], [3.771, 7.743, 5.103], [7.476, 1.032, 5.744], [1.571, 4.326, 15.484], [8.667, 5.42, 8.157], [8.316, 8.18, 12.737], [1.042, 0.65, 13.894], [5.411, 5.57, 11.065], [5.131, 8.196, 5.89], [1.456, 9.508, 11.813], [7.151, 5.95, 8.037], [3.136, 3.356, 7.046], [9.342, 9.349, 12.13], [9.757, 3.975, 6.134], [8.942, 6.745, 12.163], [4.71, 3.02, 7.018], [4.869, 3.004, 11.828], [1.869, 4.408, 9.164], [0.182, 9.459, 6.096], [2.316, 7.725, 5.799], [6.136, 0.165, 7.766], [9.752, 8.157, 5.759], [8.655, 4.036, 7.323], [6.038, 0.501, 6.206], [2.372, 2.929, 11.168], [9.465, 2.635, 5.329], [1.866, 4.467, 10.789], [4.958, 1.707, 6.08], [1.26, 6.576, 5.38], [10.224, 6.617, 5.944], [3.704, 1.959, 11.315], [4.781, 2.336, 18.018], [5.439, 4.493, 12.304], [8.488, 4.602, 15.243], [5.891, 5.716, 7.048], [1.317, 1.88, 8.347], [0.708, 3.971, 6.851], [5.711, 1.283, 9.071], [4.141, 6.607, 11.068], [0.189, 0.71, 8.506], [9.818, 6.382, 7.516], [0.028, 7.754, 10.406], [0.458, 9.828, 7.672], [9.933, 0.17, 5.381], [6.926, 4.087, 12.83], [9.016, 1.282, 6.097], [1.599, 5.281, 14.221], [6.062, 6.858, 5.874], [10.435, 0.089, 10.001], [9.345, 1.273, 7.718], [4.539, 5.926, 7.939], [3.736, 7.502, 9.79], [2.402, 7.455, 7.409], [6.848, 8.492, 12.22], [9.585, 5.311, 5.206], [2.115, 10.309, 13.069], [2.926, 5.545, 11.39], [4.741, 8.423, 7.46], [8.292, 8.18, 14.395], [0.045, 9.292, 11.035], [5.104, 2.772, 8.562], [9.56, 1.174, 18.934], [5.697, 9.625, 5.383], [1.774, 3.389, 7.916], [0.463, 5.128, 11.274], [5.662, 4.224, 6.448], [4.167, 7.662, 12.253], [3.788, 7.325, 8.216], [6.994, 1.446, 9.984], [4.411, 4.532, 23.458], [7.911, 9.784, 23.476], [6.16, 1.867, 22.361], [7.911, 0.752, 22.083], [9.698, 7.748, 20.135], [0.452, 2.17, 18.297], [6.162, 8.49, 23.845], [4.412, 3.279, 21.873], [7.914, 8.534, 21.89], [5.44, 8.739, 14.992], [2.59, 1.035, 16.777], [6.158, 5.679, 23.89], [6.157, 0.433, 23.897], [6.015, 2.996, 15.663], [4.526, 5.029, 18.066], [4.396, 3.645, 19.585], [4.311, 8.806, 19.76], [7.065, 8.248, 15.958], [6.101, 4.688, 20.018], [4.411, 0.751, 22.076], [7.872, 8.622, 19.755], [0.907, 3.524, 19.816], [4.41, 9.786, 23.472], [0.91, 0.753, 22.076], [0.91, 4.533, 23.463], [7.854, 3.627, 19.725], [4.413, 8.531, 21.889], [6.238, 0.74, 18.616], [7.909, 4.532, 23.461], [4.85, 5.177, 13.659], [2.661, 0.436, 23.894], [2.639, 7.32, 20.164], [6.338, 6.36, 16.133], [2.526, 4.601, 19.553], [2.662, 7.122, 22.37], [9.657, 3.24, 23.836], [6.118, 9.813, 19.987], [9.75, 4.503, 19.456], [6.637, 4.743, 14.952], [6.749, 1.181, 15.215], [9.664, 8.492, 23.846], [6.169, 6.15, 18.401], [7.577, 7.81, 17.94], [8.376, 2.225, 18.166], [7.911, 6.007, 22.078], [9.66, 1.87, 22.365], [6.252, 7.31, 20.203], [9.662, 7.123, 22.371], [2.662, 5.68, 23.891], [2.652, 2.108, 20.082], [4.297, 10.373, 18.378], [7.632, 4.783, 18.032], [6.277, 2.125, 20.131], [2.662, 3.24, 23.828], [0.906, 3.28, 21.879], [9.662, 0.435, 23.897], [2.661, 1.869, 22.359], [7.91, 3.28, 21.876], [1.089, 5.004, 16.916], [9.66, 5.68, 23.891], [0.912, 6.005, 22.077], [9.572, 2.048, 20.341], [0.911, 8.53, 21.889], [1.053, 8.621, 19.788], [0.911, 9.787, 23.472], [6.161, 7.122, 22.369], [6.16, 3.238, 23.83], [2.196, 0.668, 18.708], [0.254, 10.457, 19.128], [2.606, 9.915, 20.286], [4.412, 6.005, 22.072], [2.661, 8.492, 23.843], [6.813, 10.334, 16.743], [5.16, 9.534, 12.985], [0.431, 3.154, 15.301], [3.04, 3.613, 15.69], [3.338, 0.785, 12.422], [10.195, 1.877, 14.159], [3.962, 2.175, 16.297], [2.923, 9.268, 14.006], [8.75, 1.411, 15.138], [6.608, 0.789, 13.282], [9.592, 2.321, 12.58], [3.073, 7.209, 15.979], [9.492, 3.992, 16.996], [2.762, 6.34, 17.921], [4.66, 0.827, 15.294], [3.13, 6.698, 13.987], [7.586, 2.135, 11.899], [4.66, 7.704, 18.116], [8.321, 0.008, 19.061], [3.595, 9.304, 16.295], [1.981, 8.803, 17.992]]}, "structure_after_r2SCAN": {"cell_angstrom": [10.5, 10.5, 29.0], "elements": "Si O O O O O Si Si Si O O Si O O O O Si O Si O O Si Si O O O Si O O Si O O Si Si O Si O Si O O Si Si Si O O O O O Si O O O O O O O O O Si O O O Si O Si O Si O O O Si O Hf Hf Hf O O O O O O O O O O O O Hf Hf Hf O O Hf Hf Hf O Hf Hf O Hf Hf O O O O O Hf O O O Hf Hf O Hf O O O Hf O Hf O O O O O O O O Hf O O O O O O Hf Hf Hf O Hf O O O O O Sm O O O Ti Ti O O O O O Sm Sm O Sm Sm O O Sm O", "tags": "111000101110100101011000000101000111100011001001010100101011011010010101222211222112211111121122212121211122111121112212211112222212212122211122111111111111111111111", "positions_angstrom": [[9.973, 6.246, 10.853], [9.047, 5.472, 9.74], [4.414, 0.959, 10.096], [1.648, 9.165, 5.48], [3.771, 7.743, 5.103], [7.476, 1.032, 5.744], [1.9, 4.069, 15.379], [8.667, 5.42, 8.157], [8.548, 8.104, 12.734], [1.137, 0.235, 13.914], [5.51, 5.388, 10.907], [5.131, 8.196, 5.89], [1.657, 9.405, 11.651], [7.151, 5.95, 8.037], [3.136, 3.356, 7.046], [9.576, 9.276, 12.154], [9.757, 3.975, 6.134], [9.147, 6.664, 12.181], [4.71, 3.02, 7.018], [4.96, 2.89, 11.822], [1.923, 4.401, 9.154], [0.182, 9.459, 6.096], [2.316, 7.725, 5.799], [6.136, 0.165, 7.766], [9.752, 8.157, 5.759], [8.655, 4.036, 7.323], [6.038, 0.501, 6.206], [2.458, 2.887, 11.134], [9.465, 2.635, 5.329], [1.966, 4.424, 10.778], [4.958, 1.707, 6.08], [1.26, 6.576, 5.38], [10.224, 6.617, 5.944], [3.767, 1.901, 11.3], [5.156, 2.116, 17.949], [5.612, 4.362, 12.189], [8.743, 4.425, 15.018], [5.891, 5.716, 7.048], [1.317, 1.88, 8.347], [0.708, 3.971, 6.851], [5.718, 1.271, 9.048], [4.3, 6.494, 10.978], [0.189, 0.71, 8.506], [9.818, 6.382, 7.516], [0.11, 7.698, 10.324], [0.458, 9.828, 7.672], [9.933, 0.17, 5.381], [7.128, 3.984, 12.653], [9.016, 1.282, 6.097], [1.845, 4.98, 14.088], [6.062, 6.858, 5.874], [10.472, 0.062, 9.999], [9.345, 1.273, 7.718], [4.539, 5.926, 7.939], [3.763, 7.453, 9.788], [2.402, 7.455, 7.409], [7.11, 8.397, 12.158], [9.585, 5.311, 5.206], [2.276, 10.122, 12.982], [3.041, 5.495, 11.361], [4.741, 8.423, 7.46], [8.554, 8.1, 14.384], [0.187, 9.222, 10.973], [5.104, 2.772, 8.562], [9.862, 0.905, 18.905], [5.697, 9.625, 5.383], [1.774, 3.389, 7.916], [0.559, 5.077, 11.242], [5.662, 4.224, 6.448], [4.488, 7.529, 12.152], [3.788, 7.325, 8.216], [7.027, 1.397, 9.921], [4.731, 4.291, 23.413], [8.232, 9.544, 23.431], [6.481, 1.627, 22.316], [8.231, 0.512, 22.039], [10.015, 7.499, 20.098], [0.71, 1.888, 18.227], [6.483, 8.249, 23.8], [4.732, 3.038, 21.828], [8.235, 8.293, 21.846], [5.717, 8.53, 14.92], [2.935, 0.902, 16.76], [6.479, 5.438, 23.846], [6.478, 0.192, 23.852], [6.336, 2.857, 15.587], [4.838, 4.779, 18.033], [4.721, 3.392, 19.548], [4.637, 8.57, 19.719], [7.316, 8.06, 15.928], [6.415, 4.448, 19.97], [4.731, 0.511, 22.031], [8.185, 8.353, 19.71], [1.19, 3.248, 19.762], [4.731, 9.545, 23.428], [1.231, 0.512, 22.032], [1.231, 4.292, 23.418], [8.17, 3.403, 19.682], [4.734, 8.291, 21.844], [6.571, 0.505, 18.6], [8.23, 4.291, 23.416], [5.1, 5.06, 13.561], [2.981, 0.195, 23.849], [2.956, 7.084, 20.119], [6.627, 6.149, 16.066], [2.819, 4.308, 19.513], [2.983, 6.881, 22.325], [9.978, 2.999, 23.791], [6.451, 9.563, 19.946], [10.051, 4.262, 19.479], [6.889, 4.596, 14.812], [7.075, 1.042, 15.195], [9.984, 8.251, 23.802], [6.481, 5.903, 18.339], [7.865, 7.587, 17.887], [8.611, 1.944, 18.178], [8.232, 5.766, 22.033], [9.98, 1.63, 22.32], [6.57, 7.055, 20.15], [9.983, 6.882, 22.326], [2.983, 5.44, 23.846], [2.962, 1.845, 20.038], [4.603, 10.164, 18.381], [7.951, 4.55, 17.977], [6.562, 1.886, 20.107], [2.982, 3.0, 23.784], [1.227, 3.039, 21.834], [9.982, 0.194, 23.853], [2.981, 1.628, 22.314], [8.231, 3.039, 21.831], [1.342, 4.704, 16.791], [9.981, 5.44, 23.846], [1.233, 5.764, 22.032], [9.89, 1.791, 20.297], [1.232, 8.29, 21.844], [1.363, 8.388, 19.775], [1.231, 9.546, 23.427], [6.482, 6.882, 22.324], [6.48, 2.997, 23.785], [2.512, 0.409, 18.677], [0.566, 10.212, 19.154], [2.927, 9.67, 20.266], [4.733, 5.764, 22.027], [2.981, 8.252, 23.798], [7.086, 10.139, 16.685], [5.394, 9.492, 12.923], [0.871, 2.817, 15.17], [3.41, 3.474, 15.634], [3.389, 0.746, 12.414], [10.47, 1.625, 14.128], [4.301, 2.006, 16.247], [3.151, 9.097, 13.865], [9.046, 1.466, 15.284], [7.018, 0.678, 13.274], [9.989, 2.128, 12.538], [3.273, 7.018, 15.91], [9.72, 3.594, 16.794], [3.004, 6.076, 17.875], [4.978, 0.675, 15.185], [3.294, 6.564, 13.859], [7.933, 2.037, 11.789], [4.978, 7.495, 18.046], [8.648, -0.273, 19.001], [3.891, 9.125, 16.259], [2.28, 8.638, 17.97]]}, "notes_on_the_results": {"known_limit": "Where our DFT code holds a lanthanide's 4f shell in the core, it uses pslibrary's PAW files with an added f projector. That projector was set by agreement with VASP, so a repeat in VASP isn't wholly independent. "}, "run_times": ["melt and quench of 2 cells with the learned potential PET-MAD, 64 runs (165 atoms): 2,816 to 5,030 s each on 4 vCPUs (AMD EPYC, Intel Xeon).", "r²SCAN relaxation in our DFT code, 128 runs (165 atoms): 167 to 1,316 s each on 16 vCPUs (AMD EPYC, Intel Xeon).", "HSE06 single point in our DFT code, 4 runs (165 atoms): 504 to 948 s each on 16 vCPUs (AMD EPYC, Intel Xeon)."]}